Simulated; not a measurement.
{"material": "amorphous As₄₈Si₈Se₂₆Te₁₈", "nominal_atomic_percent": {"As": 48.0, "Se": 26.0, "Si": 8.0, "Te": 18.0}, "how_its_cells_were_made": "A learned potential (a NEP) cooled 6 melts of about 100 atoms (starting temperature 1200 K) at 0.7 K/ps, under 0.3 GPa, and another, PET-MAD, annealed them. VASP, in r²SCAN+rVV10 without spin, then relaxed each glass's atoms and volume at 0 K. The melts were cooled under a load, which was chosen to bring six trial glasses near their measured densities. So fast a quench leaves more disorder than a real glass has, and the composition may really crystallise or unmix.", "cells": 6, "density": {"method": "The volume that VASP's r²SCAN+rVV10 gave after the learned potential's quench.", "known_error": "It was about 4% under the measured density in 32 chalcogenide glasses and films.", "g_per_cm3": 4.59}, "thermal_conductivity": {"method": "Calculated by the harmonic theory of Allen and Feldman, in r²SCAN+rVV10 without spin, by our plane-wave PAW DFT code. That relaxed each cell's atoms again at its volume, to 0.003 eV/Å, and found its force constants by perturbation theory, at 300 eV and Γ. They were interpolated to 4×4×4 wavevectors, with the long-ranged forces of the Born charges. Those forces are left out in cells 1, 2, 3 and 5, and the levels there are smeared by 0.05 eV. A mode's diffusivity sums its couplings to the others by the heat flux, and we gave that sum's delta function a Gaussian's standard deviation of 0.4 to 0.42 meV, which is four spacings of the lower half of the modes. The modes have Bose–Einstein statistics, and the structure is frozen at every temperature. Anharmonicity, the long free paths of sound waves, any electrons' heat and a film's interfaces are left out.", "known_error": "It usually reads low, and it failed its check on changes. For about 35 chalcogenide glasses and films at room temperature, it gave a median of about 0.75 of the measured value, and 0.6 to 1.15 for eight in ten. Most bulk selenides read about 0.7, as did Ge₂Sb₂Te₅, the best-measured film, while one laboratory's films and two Te-rich glasses mostly read high. It followed the changes among bulk Ge–Ga–Se glasses, but among like tellurides it did worse than assuming none. Other temperatures are unchecked, and many such glasses soften or crystallise below 600 K.", "numerical_tests": "In tests on about ten chalcogenide cells, another k-point moved the value at 300 K by up to 4%, and the recommended 500 eV by about 1% at most. Leaving out the Born charges' forces lowered it by 2 to 6%. VASP's force constants, with our own sum, gave 7% more in one cell. Twice the atoms moved GeSe₂'s by −1 ± 3%.", "cautions": ["Some of these results are doubtful; see the notes after them."], "at_300_k_w_per_m_k": 0.131, "its_standard_error_over_the_cells": 0.004, "by_cell_at_300_k_w_per_m_k": {"1": 0.14, "2": 0.117, "3": 0.132, "4": 0.125, "5": 0.139, "6": 0.135}, "thermal_diffusivity_at_300_k_mm2_per_s": 0.0995, "by_temperature_w_per_m_k": {"100 K": 0.121, "150 K": 0.127, "200 K": 0.129, "250 K": 0.131, "300 K": 0.131, "400 K": 0.132, "500 K": 0.132, "600 K": 0.133}, "notes_on_the_results": {"cautions": ["In cell 6, some interpolated modes away from Γ are imaginary, and are left out.", "Cell 3: Its response to a field was very uneven, or off by over 10% by the program's estimate, so it was run again without the field."]}}, "minimum_thermal_conductivity": {"method": "Cahill and Pohl's formula, for comparison, with the speeds of sound from Voigt's averages of VASP's r²SCAN+rVV10 elastic constants. For those a learned potential proposed how the ions follow a strain.", "known_error": "It reads high. For about 35 chalcogenides, the value at 300 K was a median 1.3 times the measured one, and 1.1 to 2.1 for eight in ten. Such cells' Young's moduli average about 14% under the measured ones, so the speeds are probably a little low.", "longitudinal_and_transverse_speeds_km_per_s": [2.35, 1.26], "at_300_k_w_per_m_k": 0.28, "at_high_temperature_w_per_m_k": 0.28}, "thermodynamics": {"method": "Our harmonic sums over the same r²SCAN+rVV10 modes of our DFT code, at constant volume.", "known_error": "They weren't checked against measurements. They leave out anharmonicity, expansion, the glass transition and the configurational entropy.", "heat_capacity_j_per_g_k": {"100 K": 0.208, "150 K": 0.248, "200 K": 0.269, "250 K": 0.28, "300 K": 0.287, "400 K": 0.295, "500 K": 0.298, "600 K": 0.3}, "vibrational_entropy_at_300_k_j_per_k_and_mole_of_atoms": 40.5, "zero_point_energy_mev_per_atom": 28.3}, "vibrations": {"method": "Our sums over the same harmonic r²SCAN+rVV10 modes and Allen–Feldman diffusivities of our DFT code, with the cells pooled. A participation ratio is 1 where all atoms share a mode's energy equally.", "known_error": "They weren't checked against measurements. In four cells of various glasses, VASP's wavenumbers agreed within about 5 cm⁻¹ (root mean square). So small a cell describes the lowest band poorly, and overstates a localised mode's participation ratio.", "columns": ["per cent of the modes", "their mean diffusivity in mm²/s", "per cent of the conductivity at 300 K", "their mean participation ratio at Γ", "per cent of the infrared intensity at Γ, by the Born charges of cells 4 and 6"], "by_wavenumber_per_cm": {"0 to 50": [16.4, 0.289, 50.5, 0.4, 1.8], "50 to 100": [24.5, 0.138, 35.7, 0.41, 6.4], "100 to 150": [14.7, 0.051, 7.9, 0.27, 5.5], "150 to 200": [10.3, 0.015, 1.6, 0.1, 8.4], "200 to 250": [21.9, 0.017, 3.6, 0.13, 23.3], "250 to 300": [4.0, 0.007, 0.3, 0.06, 3.0], "300 to 350": [0.9, 0.001, 0.0, 0.02, 1.3], "350 to 400": [3.2, 0.008, 0.2, 0.03, 25.3], "400 to 450": [3.2, 0.006, 0.1, 0.03, 23.2], "450 to 500": [0.9, 0.004, 0.0, 0.03, 1.8]}}, "run_times": ["r²SCAN+rVV10 relaxation, perturbation theory and Allen–Feldman sums in our DFT code, 4 runs (100 atoms): 877 to 954 s each on 16 vCPUs (AMD EPYC).", "r²SCAN+rVV10 relaxation, perturbation theory with a field and Allen–Feldman sums in our DFT code, 3 runs (100 atoms): 995 to 1,234 s each on 16 vCPUs (AMD EPYC)."]}